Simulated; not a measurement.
{"formula": "Nb3Se4", "space_group": "C2/m", "property": "plasma frequency and Fermi velocity", "method": {"name": "r²SCAN", "program": "The DFT code and BoltzTraP2 26.3.1", "known_error": "In our tests on 28 metals, its plasma frequencies missed the measured ones by 13% in the median and were mostly too high, most of all in the magnets Fe and FeSn, at 1.7 and 2.6 times the measured."}, "notes": ["BoltzTraP2 interpolated the bands from 8776 irreducible k-points. The sums over the Fermi surface are at 300 K, without spin–orbit coupling, averaged over magnetic domains. The plasma frequency is Drude's, unscreened. All electrons are taken to have one mean free path λ, which isn't calculated. Correlations that make electrons heavier are left out.", "These are the figures of the magnetic order that is given, and can change much with that order.", "The remaining notes are on the crystal's structure and ground state.", "r²SCAN can give a metal moments that are too large, or that the real one lacks, and can choose the wrong order."], "caution": "Some of these results are doubtful; see the notes after them.", "structure": {"cell": {"a": 14.166, "b": 3.495, "c": 6.372, "beta": 114.68}, "sites": [["Nb", "2a", 0, 0, 0], ["Nb", "4i", 0.2562, 0, 0.3245], ["Se", "4i", 0.105, 0, 0.4509], ["Se", "4i", 0.36, 0, 0.0213]], "relaxed_in": "r²SCAN", "starting_structure": "a guess, made by putting other elements into another crystal's structure, and relaxing or resizing it with learned potentials"}, "values": {"plasma_frequency_eV": 1.13, "rms_fermi_velocity_1e5_m_per_s": 2.09, "resistivity_times_mean_free_path_1e-16_ohm_m2": 92.0, "lowest_plasma_frequency_eV": 0.6, "highest_plasma_frequency_eV": 1.51, "resistivity_times_mean_free_path_along_best_axis_1e-16_ohm_m2": 55.7, "resistivity_times_mean_free_path_along_worst_axis_1e-16_ohm_m2": 242}, "ground_state": {"method": "r²SCAN", "program": "dft", "energy_above_hull_meV_per_atom": 56, "magnetic_order": "antiferromagnetic"}, "notes_on_the_results": {"notes": ["The plasma frequency is 1.51 eV along b, 1.08 at 25° from the normal to the ab plane and 0.60 at 6° from [10−1], with a root mean square of 1.13. On their own k-mesh, these sums have 0.23 states per eV and atom at the Fermi level.", "The resistivity times λ is 55.7 × 10⁻¹⁶ Ω m² along b, 95.1 at 26° from the normal to the ab plane and 242 at 7° from [10−1], with a harmonic mean of 92.0.", "In this method it has few carriers, whose number rests on a slight overlap of the bands, so these figures are only rough.", "The remaining notes are on the crystal's structure and ground state.", "The crystal lies 56 meV per atom above another structure of this formula, a measured one (COD 1528080) in space group P6_3/m."]}, "run_times": {"this_property": ["r²SCAN single point with band energies, 24 runs (14 atoms, 7×7×7 k-mesh, spin-polarised): from 47 s (bands at 172 k-points) to 2.3 min (bands at 731 k-points) on 16 vCPUs (AMD EPYC), summing to 38 min.", "BoltzTraP2, band interpolation and Boltzmann transport, 4 runs (14 atoms, 8 bands): from 3 s (172 irreducible k-points) to 49 s (3,080 irreducible k-points) on 4 vCPUs (AMD EPYC), summing to 60 s.", "BoltzTraP2, band interpolation and Boltzmann transport (14 atoms, 8 bands, 8,776 irreducible k-points): 3.8 min on 32 vCPUs (AMD EPYC).", "Together these used 12 vCPU-hours."]}}